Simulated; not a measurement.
{"formula": "Eu2Os3B5", "space_group": "C2", "property": "surface energy and work function", "of": {"face": "(0 0 1)", "terminations": ["Eu, with B at 0.51 Å beneath it as cut", "B, with Os at 0.79 Å beneath it as cut"]}, "method": {"name": "r²SCAN on a slab", "program": "dft", "known_error": "In our r²SCAN tests on four faces of Fe and Ni, work functions were 0.25 to 1.0 eV too low, and Fe's mean surface energy matched measurement; other magnets' are untested."}, "notes": ["The slab was started in the crystal's magnetic order, and no other was tried at the face.", "The surface stress is rough: in our test on one face of a metal, it went from 0.8 to 1.9 N/m with the mesh and the thickness.", "The moments are sizes, for each element's outermost atoms, however deep those lie. Each is within a sphere whose radius is about 0.4 of its atom's shortest bond, so a change in that bond at the face changes the value by that alone.", "The slab's two sides differ, so its energy and stress are their means, and any pair of numbers is in the order of the terminations.", "The slab is bare and stoichiometric. A learned potential (PET-OMat) chose its cut and starting positions, from which r²SCAN relaxed it, with its middle held. A reconstruction may have been missed, and no other thickness was tried.", "The values leave out spin–orbit coupling.", "The remaining notes are on the crystal's structure and ground state.", "r²SCAN puts Eu's filled 4f levels too high, which narrows the gap of a compound of divalent Eu or closes it, and its volume can be 5% too small. It also binds trivalent Eu too weakly, by about 0.6 eV for each Eu atom beyond its usual error, in our test against measurement.", "r²SCAN can choose the wrong magnetic order in a metal."], "values": {"mean_surface_energy_J_per_m2": 1.94, "work_function_eV": [2.09, 5.82], "mean_tensile_surface_stress_averaged_over_directions_N_per_m": 1.6, "outer_atoms_move_out_from_slab_middle_A": [{"Eu": 0.01}, {"B": -0.12}], "moment_within_spheres_of_topmost_atoms_μB": [{"Eu": 6.7}, {"Eu": 6.63}], "their_moment_within_spheres_in_the_crystal_μB": [{"Eu": 6.61}, {"Eu": 6.61}]}, "structure": {"cell": {"a": 10.685, "b": 4.059, "c": 8.054, "beta": 125.23}, "sites": [["Eu", "4c", 0.165, 0, 0.7648], ["Os", "2a", 0, 0.2157, 0], ["Os", "4c", 0.1326, 0.4848, 0.4042], ["B", "2b", 0, 0.4946, 0.5], ["B", "4c", 0.0259, 0.7223, 0.12], ["B", "4c", 0.1456, 0.0011, 0.3129]], "relaxed_in": "r²SCAN", "starting_structure": "a measured one from the Crystallography Open Database", "slab": {"atoms": 20, "thickness_A": 13.2, "surface_cell": {"a": 4.06, "b": 5.71, "gamma": 110.8}}}, "ground_state": {"method": "r²SCAN", "program": "dft", "energy_above_hull_meV_per_atom": 0, "magnetic_order": "antiferromagnetic"}, "notes_on_the_results": {"notes": ["The cut breaks 13.8 Eu–B (2.91 to 3.34 Å), 9.2 Eu–Eu (3.72 Å), 9.2 Eu–Os (3.15 to 3.36 Å), 9.2 Os–B (2.11 to 2.24 Å), 4.6 B–B (1.74 Å) and 4.6 Os–Os (2.91 Å) bonds per nm², for the two new faces together.", "Another cut of this face gives 2.02 J/m², as the mean of its two sides.", "The remaining notes are on the crystal's structure and ground state.", "Spin–orbit coupling takes the ground state's density of states at the Fermi level from 0.57 to 0.70 per eV per atom."]}, "run_times": {"this_property": ["The learned potential PET-OMat, first guess at the structure, which DFT may not use (20 atoms): 10 s on 4 vCPUs (AMD EPYC).", "The learned potential PET-OMat, screening and relaxations of candidate slabs, 4 runs: from 48 s (at most 96 atoms, 1 face) to 4.0 min (at most 96 atoms, 12 faces) on 16 vCPUs, summing to 8.5 min.", "r²SCAN relaxation in a fixed cell, 5 runs (spin-polarised, cell with vacuum): from 72 s (20 atoms, 63 k-points, 7 steps) to 12 min (80 atoms, 15 k-points, 9 steps) on 16 vCPUs, summing to 22 min.", "r²SCAN single point, 10 runs (spin-polarised): from 1.9 min (40 atoms, 70 k-points, cell with vacuum) to 9.4 min (80 atoms, 35 k-points, cell with vacuum) on 16 vCPUs, summing to 41 min.", "Together these used 19 vCPU-hours.", "These runs were for 5 cuts of its faces together."]}}